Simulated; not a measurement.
{"formula": "AgNiTe", "space_group": "F-43m", "property": "optical response and colour of a metal", "method": {"name": "r²SCAN", "program": "dft", "known_error": "In our tests on 21 metals, its reflectance near 633 nm missed the measured one by 4 percentage points in the median, but by 19 to 28 in copper, TiN and AuAl₂, and in an earlier test by 38 in VN."}, "notes": ["The spectrum is that of independent particles, without local fields or spin–orbit coupling. The free electrons' damping isn't calculated, but taken as 0.1 eV. The transitions between bands are smeared by 0.1 eV, and their lifetimes, which would smooth peaks and dips, are left out.", "A reflectance is a flat surface's at normal incidence, and the colour is that of its mirror reflection in daylight. They and ε are means over polarisations. The film is free-standing and has that mean ε, and the sunlight is AM1.5G. The sphere is far smaller than the wavelength, and a value for a range is a mean over photon energy. The dip is the lowest clear local minimum from 390 to 750 nm, and its place is only rough.", "r²SCAN puts the filled d bands of Ag too high, so any transitions from them begin too low, in a true metal by some tenths of an eV.", "The lowest plasmon is taken as the first energy at which ε₁ rises through zero with an ε₂ under 2, or under 5 if that zero is sharp. The strongest peak of energy loss can lie far higher. Over 8 eV ε₁ often grazes zero, so the plasmon can be many eV wide, and another zero could have counted. Its energy hasn't been tested against measurement."], "structure": {"cell": {"a": 6.103}, "sites": [["Ag", "4a", 0, 0, 0], ["Ni", "4c", 0.25, 0.25, 0.25], ["Te", "4b", 0.5, 0.5, 0.5]], "relaxed_in": "r²SCAN", "starting_structure": "a calculated one from the Open Quantum Materials Database"}, "values": {"unscreened_plasma_energy_of_free_electrons_eV": 5.01, "lowest_plasmon_eV": 14.59, "interband_onset_eV": null, "reflectance_percent": {"450 nm": 53, "550 nm": 36, "633 nm": 26, "650 nm": 25}, "permittivity_at_633_nm": {"ε1": 5.5, "ε2": 5.5}, "dip_in_reflectance": {"wavelength_nm": 650, "reflectance_percent": 25}, "interband_ε2": {"0.5 eV": 30, "0.75 eV": 19, "1 eV": 5.5, "1.25 eV": 4.0, "1.5 eV": 7.4, "2 eV": 5.7, "3 eV": 11, "5 eV": 15}, "colour_CIELAB": {"L*": 66, "a*": 0, "b*": -18, "C*": 18}, "sunlight_absorbed_by_an_opaque_piece_percent": 50, "daylight_through_a_10_nm_film_percent": 41, "absorption_of_a_small_sphere_in_water_um2_per_um3": {"400 to 700 nm": 14, "700 to 1350 nm": 13}, "mean_interband_ε2_from_800_to_2500_nm": 12}, "ground_state": {"method": "r²SCAN", "program": "dft", "energy_above_hull_meV_per_atom": 111, "magnetic_order": "none"}, "notes_on_the_results": {"notes": ["The mean ε₁ first rises through zero at 1.44 eV, but with an ε₂ of 7.7 that is too damped to count as a plasmon. The lowest zero that is sharp, or has little loss, is the plasmon at 14.59 eV.", "Up to 8 eV, the mean ε₂ of the transitions between bands has local peaks of 8.2 at 1.6 eV, 22 at 2.8 eV and 16 at 4.9 eV. It is already over 1 at 0.3 eV, the lowest energy that is looked at, so no onset is given. A clear window, in which it stays under 1 just above the plasmon, is looked for only where the plasmon lies under 5 eV.", "Between 0.5 and 5 eV, a small sphere of it in water absorbs with its most prominent peak at 3.28 eV, where its cross-section for each volume is 43 μm² per μm³ and ε is −0.61 + 7.0i. The sphere's plasmon needs ε₁ near −3.5 and a small ε₂."]}, "run_times": {"this_property": ["r²SCAN single point with independent-particle optics (3 atoms, 1,024 k-points, 50 bands, k·p interpolation between the k-points): 32 s on 4 vCPUs (Intel Xeon)."]}}